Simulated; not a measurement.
{"material": "amorphous Si₆₆Y₂₇Mg₇ oxynitride with 30% N", "family": "silicate glasses and oxynitrides", "design": {"base": "Si", "second": "Mg", "second_percent": 7, "third": "Y", "third_percent": 27, "fourth": null, "fourth_percent": 0, "nitrogen": 30}, "nominal_atomic_percent": {"Mg": 2.73, "N": 18.29, "O": 42.67, "Si": 25.77, "Y": 10.54}, "method": "One cell of this glass, which learned potentials quenched from the melt and DFT then relaxed. One cell's values scatter about the glass's. Springs kept the hot anions from pairing. So fast a quench leaves more disorder than a real glass has, and the composition may really crystallise or unmix. VASP then calculated the cells in r²SCAN+rVV10 at one k-point, without spin. A cell counts as relaxed if no force is over 0.15 eV/Å. A learned potential proposes how the ions follow a strain or a field, and directions in which it slides are pinned. That can leave one cell's modulus a fifth too high. The moduli are Voigt's averages, an upper bound. Neighbours are counted within 1.32 times the cation's usual distance to its three nearest anions, and their means are over the cations. The mean bond length averages each kind of bond's median. The formation energy is from the elements' crystals and molecules, whose runs had their own cutoff and k-meshes, with no correction. The electrons' responses are plain r²SCAN's. The spectrum is of independent electrons on a finer mesh, with the empty bands raised by HSE06's shift. Tauc's line is fitted where α is 30,000 to 200,000 per cm, and no gap is given where it ends well below the cells' lowest transitions. The index is at 633 nm, from ε∞ in a finite field, with that spectrum's dispersion.", "check_against_measurements": {"summary": "Against measurements on dense films and bulk glasses of oxides and oxynitrides, this method's mean error, and its root-mean-square error in a change, were: density 1% low and 5% (45 cases); Young's modulus 18% low and 21% (29 cases); index 1% high and 3% (34 cases); dielectric constant κ 3% low and 37% (76 cases); Tauc gap 13% low and 23% (31 cases, and 1 with no value). Over amorphous materials of all sorts, they were 1% high and 2% for 50 bond lengths, and 1% high and 13% for 53 coordination numbers. No formation energy or thermal conductivity was compared.", "properties": {"density": {"bar": "met", "least_change_taken_as_resolved": "12%"}, "Young's modulus": {"bar": "missed, with an error in a change of 21% (23% among films), against a bar of 11% and 64% for predicting no change", "least_change_taken_as_resolved": "26%"}, "refractive index": {"bar": "missed, with an error in a change of 4.1% among films, against a bar of 3.5% and 19% for predicting no change", "least_change_taken_as_resolved": "7%"}, "dielectric constant κ": {"bar": "missed, with an error in a change of 37% (45% among films), against a bar of 15% and 90% for predicting no change", "least_change_taken_as_resolved": "45%"}, "Tauc gap": {"bar": "missed, with an error in a change of 23%, against a bar of 9% and 39% for predicting no change", "least_change_taken_as_resolved": "26%"}, "mean bond length": {"bar": "missed, with an error in a change of 2.7% among films, against a bar of 2% and 22% for predicting no change", "least_change_taken_as_resolved": "4%"}, "mean coordination number": {"bar": "missed, with an error in a change of 13% (15% among films), against a bar of 10% and 69% for predicting no change", "least_change_taken_as_resolved": "17%"}}}, "atoms_in_the_cell": {"Mg": 3, "N": 19, "O": 45, "Si": 27, "Y": 11}, "density_g_per_cm3": 3.517, "youngs_modulus_gpa": 119.605, "mean_coordination": 4.732, "mean_bond_length_angstrom": 1.953, "formation_energy_ev_per_atom": -2.645, "bulk_modulus_gpa": 97.535, "shear_modulus_gpa": 46.157, "failures": [], "structure_from_the_learned_potential": {"cubic_cell_side_angstrom": 11.001, "positions_angstrom": {"Mg": [[3.773, 5.915, 9.762], [7.468, 6.689, 8.716], [5.37, 10.722, 2.619]], "N": [[3.893, 8.84, 6.442], [10.859, 6.403, 6.707], [9.337, 2.325, 4.537], [7.495, 2.631, 2.543], [9.916, 9.254, 0.179], [9.624, 4.621, 2.982], [2.893, 7.457, 1.388], [5.279, 8.913, 1.298], [7.227, 5.02, 9.884], [9.555, 4.284, 0.323], [3.711, 8.671, 9.193], [6.0, 10.496, 10.08], [1.573, 9.284, 10.651], [7.519, 5.957, 1.648], [6.336, 8.289, 7.979], [7.406, 10.297, 1.739], [0.144, 0.571, 0.873], [1.255, 8.489, 7.878], [9.46, 7.674, 8.751]], "O": [[1.667, 10.354, 5.836], [1.071, 4.414, 1.878], [2.555, 10.418, 1.645], [6.798, 1.479, 5.185], [0.646, 6.029, 4.044], [0.669, 1.765, 6.161], [9.857, 4.973, 8.842], [3.563, 4.06, 8.918], [1.517, 7.938, 5.309], [4.44, 6.436, 7.973], [7.691, 7.214, 4.991], [10.256, 3.827, 6.541], [1.102, 3.168, 9.335], [10.212, 6.666, 1.183], [2.243, 1.964, 2.203], [3.489, 4.173, 2.822], [0.753, 3.456, 4.261], [4.479, 0.491, 6.097], [8.862, 2.727, 9.195], [5.181, 6.732, 2.839], [9.324, 8.478, 2.935], [5.113, 1.419, 1.665], [6.567, 10.823, 7.435], [7.571, 4.46, 4.552], [8.179, 5.535, 6.943], [5.753, 3.964, 1.032], [8.31, 10.034, 8.971], [7.522, 8.309, 10.667], [5.709, 5.547, 5.615], [1.878, 6.619, 9.758], [2.701, 3.755, 0.214], [8.763, 1.342, 7.004], [10.907, 10.952, 9.219], [6.084, 9.496, 4.752], [7.227, 1.884, 0.054], [10.011, 8.914, 6.366], [3.862, 10.468, 3.983], [5.13, 6.309, 0.224], [5.691, 2.627, 7.374], [2.365, 5.398, 6.012], [0.641, 8.746, 2.197], [8.811, 10.707, 4.862], [0.86, 0.339, 3.511], [3.18, 1.455, 9.767], [4.424, 2.847, 5.138]], "Si": [[2.085, 8.215, 9.362], [6.603, 9.574, 0.439], [8.924, 8.786, 9.88], [5.426, 1.847, 5.983], [6.646, 9.808, 8.697], [8.485, 3.473, 3.575], [10.619, 7.934, 7.533], [8.397, 1.171, 5.439], [6.509, 5.341, 0.401], [9.811, 5.219, 7.231], [2.028, 8.819, 1.289], [6.326, 2.414, 1.307], [9.105, 5.391, 1.511], [2.492, 3.529, 1.815], [2.689, 2.964, 9.723], [4.618, 8.058, 7.874], [7.301, 5.754, 5.538], [1.175, 6.336, 5.561], [0.271, 4.678, 3.282], [4.633, 9.97, 5.332], [4.53, 7.389, 1.469], [2.158, 8.962, 6.471], [8.722, 4.199, 9.887], [10.176, 8.27, 1.587], [10.75, 2.803, 5.358], [0.186, 10.362, 10.673], [1.369, 0.581, 1.984]], "Y": [[2.512, 1.128, 4.826], [7.053, 1.584, 8.779], [3.809, 10.558, 10.567], [5.425, 4.62, 3.413], [0.572, 5.031, 10.588], [7.798, 9.182, 6.221], [10.858, 9.576, 4.427], [10.647, 1.777, 8.22], [4.157, 4.574, 6.847], [8.795, 0.947, 1.422], [7.086, 8.087, 2.935]]}}, "structure_relaxed_by_dft": {"cubic_cell_side_angstrom": 10.969, "positions_angstrom": {"Mg": [[3.77, 5.891, 9.732], [7.452, 6.677, 8.706], [5.348, 10.702, 2.619]], "N": [[3.885, 8.816, 6.431], [10.824, 6.39, 6.683], [9.312, 2.289, 4.488], [7.409, 2.654, 2.551], [9.888, 9.233, 0.196], [9.594, 4.592, 2.962], [2.882, 7.436, 1.403], [5.274, 8.893, 1.318], [7.203, 5.001, 9.842], [9.533, 4.26, 0.314], [3.722, 8.636, 9.183], [5.99, 10.472, 10.061], [1.568, 9.255, 10.635], [7.481, 5.913, 1.642], [6.329, 8.264, 7.954], [7.387, 10.287, 1.749], [0.151, 0.596, 0.856], [1.263, 8.469, 7.864], [9.444, 7.648, 8.741]], "O": [[1.669, 10.336, 5.816], [1.077, 4.418, 1.866], [2.544, 10.399, 1.656], [6.771, 1.462, 5.15], [0.632, 6.027, 4.018], [0.67, 1.765, 6.145], [9.842, 4.956, 8.816], [3.568, 4.043, 8.886], [1.523, 7.916, 5.298], [4.443, 6.405, 7.954], [7.68, 7.194, 4.994], [10.189, 3.814, 6.495], [1.1, 3.147, 9.285], [10.181, 6.641, 1.175], [2.24, 1.973, 2.225], [3.501, 4.184, 2.802], [0.755, 3.443, 4.241], [4.455, 0.493, 6.095], [8.841, 2.716, 9.144], [5.179, 6.711, 2.838], [9.282, 8.435, 2.938], [5.07, 1.395, 1.606], [6.532, 10.802, 7.413], [7.575, 4.445, 4.572], [8.143, 5.529, 6.956], [5.701, 3.94, 0.978], [8.286, 10.006, 8.939], [7.504, 8.29, 10.648], [5.686, 5.533, 5.591], [1.882, 6.594, 9.739], [2.691, 3.722, 0.205], [8.744, 1.306, 6.963], [10.859, 10.894, 9.183], [6.073, 9.475, 4.745], [7.229, 1.882, 0.055], [9.993, 8.903, 6.361], [3.85, 10.454, 3.972], [5.11, 6.302, 0.218], [5.684, 2.632, 7.343], [2.338, 5.349, 5.982], [0.632, 8.726, 2.208], [8.782, 10.655, 4.813], [0.831, 0.354, 3.503], [3.181, 1.437, 9.711], [4.399, 2.83, 5.109]], "Si": [[2.092, 8.194, 9.347], [6.59, 9.556, 0.449], [8.908, 8.768, 9.857], [5.408, 1.84, 5.959], [6.62, 9.782, 8.675], [8.451, 3.461, 3.562], [10.599, 7.917, 7.524], [8.372, 1.151, 5.398], [6.477, 5.319, 0.387], [9.781, 5.205, 7.208], [2.021, 8.799, 1.304], [6.285, 2.405, 1.284], [9.071, 5.365, 1.497], [2.495, 3.531, 1.809], [2.686, 2.946, 9.679], [4.615, 8.028, 7.855], [7.28, 5.737, 5.544], [1.165, 6.316, 5.537], [0.266, 4.668, 3.266], [4.615, 9.942, 5.324], [4.516, 7.37, 1.475], [2.157, 8.944, 6.459], [8.698, 4.182, 9.849], [10.14, 8.239, 1.592], [10.71, 2.787, 5.33], [0.187, 10.336, 10.647], [1.362, 0.595, 1.984]], "Y": [[2.503, 1.161, 4.81], [7.028, 1.591, 8.755], [3.805, 10.53, 10.552], [5.439, 4.601, 3.401], [0.572, 5.012, 10.547], [7.792, 9.155, 6.207], [10.84, 9.544, 4.424], [10.618, 1.752, 8.19], [4.14, 4.558, 6.818], [8.77, 0.959, 1.453], [7.05, 8.074, 2.95]]}}, "run_times": ["melt and quench on the learned potential PET-MAD-S 1.6 (with VASP's single points, to correct its pressure), 6 runs (100 to 105 atoms): 8,613 to 8,938 s each on 4 vCPUs (AMD EPYC).", "r²SCAN+rVV10 relaxation in VASP, 6 runs (100 to 105 atoms): 215 to 1,103 s each on 16 vCPUs (AMD EPYC, Intel Xeon).", "r²SCAN response to a field in VASP, 4 runs (100 to 103 atoms): 1,308 to 2,263 s each on 16 vCPUs (AMD EPYC).", "r²SCAN+rVV10 force constants in VASP, 4 runs (100 to 103 atoms): 480 to 881 s each on 16 vCPUs (AMD EPYC, Intel Xeon).", "r²SCAN+rVV10 elastic constants in VASP, 6 runs (100 to 105 atoms): 691 to 967 s each on 16 vCPUs (AMD EPYC, Intel Xeon).", "HSE06 levels in VASP, 4 runs (100 to 103 atoms): 180 to 360 s each on 16 vCPUs (AMD EPYC, Intel Xeon).", "r²SCAN optical spectrum in VASP, 4 runs (100 to 103 atoms): 460 to 747 s each on 16 vCPUs (AMD EPYC, Intel Xeon)."]}